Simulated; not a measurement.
{"formula": "PrEr3S6", "space_group": "P2_1/m", "property": "electronic permittivity and Born charges", "method": {"name": "HSE06 perturbation theory, with the ions held, on the structure from r²SCAN", "program": "our DFT code", "known_error": "In our tests of HSE06 on 19 crystals without moments, the electronic permittivity was typically 2% from the measured one, and at worst 35% too low, but no tested crystal had 4f in the core."}, "notes": ["The indices and the reflectance, at normal incidence, hold well below the gap and above the vibrations, and the polarisability is by Clausius and Mossotti's relation. A single permittivity is a mean over directions, and the single index and the reflectance follow from the mean electronic permittivity. The principal indices are listed lowest first, and the birefringence is their spread.", "Tensors have x along a and y in the plane of a and b, and a Born tensor is that of the atom at its site's listed position, with a row for each direction of the field. An element's sites are numbered in the structure's order.", "The structure's stability wasn't tested in HSE06.", "The remaining notes are on the crystal's structure and ground state.", "Pr and Er are calculated as trivalent, with their 4f electrons held in the core, so those moments and levels are left out. Their PAW files are pslibrary's, regenerated with an added f projector that was set by agreement with VASP.", "The gap in r²SCAN is typically 20 to 30% too narrow, by our tests."], "caution": "Some of these results are doubtful; see the notes after them.", "structure": {"cell": {"a": 11.01, "b": 3.964, "c": 11.282, "beta": 108.86}, "sites": [["Pr", "2e", 0.0501, 0.25, 0.1959], ["Er", "2e", 0.1616, 0.25, 0.5874], ["Er", "2e", 0.4428, 0.25, 0.3331], ["Er", "2e", 0.6795, 0.25, 0.0017], ["S", "2e", 0.1202, 0.25, 0.9637], ["S", "2e", 0.3938, 0.25, 0.5575], ["S", "2e", 0.4778, 0.25, 0.1115], ["S", "2e", 0.7321, 0.25, 0.7711], ["S", "2e", 0.8017, 0.25, 0.2514], ["S", "2e", 0.9181, 0.25, 0.5922]], "relaxed_in": "r²SCAN", "starting_structure": "a calculated one from the Materials Project"}, "values": {"electronic_permittivity": 6.04, "refractive_index": 2.46, "principal_refractive_indices": [2.435, 2.466, 2.471], "birefringence": 0.036, "reflectance_below_the_gap": 0.178, "electronic_polarisability_Å3_per_formula_unit": 34.9, "electronic_permittivity_tensor": [[5.94, 0, -0.05], [0, 6.08, 0], [-0.05, 0, 6.09]], "born_charges_e": [{"site": "Pr", "mean": 3.88, "tensor": [[3.79, 0, -0.16], [0, 4.0, 0], [-0.33, 0, 3.87]]}, {"site": "Er1", "mean": 3.85, "tensor": [[3.81, 0, -0.27], [0, 4.25, 0], [-0.08, 0, 3.49]]}, {"site": "Er2", "mean": 3.9, "tensor": [[3.07, 0, 0.32], [0, 4.13, 0], [0.11, 0, 4.49]]}, {"site": "Er3", "mean": 3.72, "tensor": [[3.89, 0, 0.09], [0, 3.6, 0], [0.36, 0, 3.69]]}, {"site": "S1", "mean": -2.52, "tensor": [[-2.34, 0, -0.32], [0, -2.93, 0], [-0.33, 0, -2.3]]}, {"site": "S2", "mean": -2.65, "tensor": [[-3.14, 0, -0.04], [0, -2.35, 0], [-0.01, 0, -2.46]]}, {"site": "S3", "mean": -2.46, "tensor": [[-2.57, 0, 0.42], [0, -2.27, 0], [0.24, 0, -2.53]]}, {"site": "S4", "mean": -2.6, "tensor": [[-2.74, 0, -0.43], [0, -3.0, 0], [-0.23, 0, -2.07]]}, {"site": "S5", "mean": -2.52, "tensor": [[-1.84, 0, 0.2], [0, -2.52, 0], [0.23, 0, -3.2]]}, {"site": "S6", "mean": -2.59, "tensor": [[-1.92, 0, 0.19], [0, -2.89, 0], [0.03, 0, -2.97]]}]}, "ground_state": {"method": "r²SCAN", "program": "our DFT code", "energy_above_hull_meV_per_atom": 0, "magnetic_order_without_4f_moments": "none"}, "notes_on_the_results": {"notes": ["The field's k-mesh was a little too coarse. So HSE06's response is corrected by two thirds of the change that r²SCAN shows from that mesh to a converged one, since HSE06's electronic permittivity changed by about that share in our tests. Uncorrected, the mean electronic permittivity is 5.96.", "Where the gap without exact exchange is narrow or closed, as it is here, HSE06's electronic permittivity can be far off."]}, "run_times": {"this_property": ["Our DFT code, HSE06 single point (20 atoms, 18 k-points): 2.9 min on 16 vCPUs (AMD EPYC).", "Our DFT code, HSE06 DFPT permittivity and Born charges with their ground state (20 atoms, 18 k-points): 19 min on 32 vCPUs (AMD EPYC).", "Our DFT code, r²SCAN DFPT permittivity and Born charges with their ground state, 2 runs (20 atoms): 88 s (18 k-points) and 8.2 min (48 k-points, 336-point k-mesh for the field's response in a reduced basis) on 16 vCPUs (AMD EPYC).", "Together these used 14 vCPU-hours."]}}